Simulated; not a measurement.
{"formula": "WMoSe3S", "space_group": "P-6m2", "property": "electronic permittivity and Born charges", "method": {"name": "HSE06 perturbation theory, with the ions held, on the structure from r²SCAN+rVV10", "program": "dft", "known_error": "In our tests of HSE06 on 19 crystals without moments, the electronic permittivity was typically 2% from the measured one, and at worst 35% too low."}, "notes": ["The indices and the reflectance, at normal incidence, hold well below the gap and above the vibrations, and the polarisability is by Clausius and Mossotti's relation. A single permittivity is a mean over directions, and the single index and the reflectance follow from the mean electronic permittivity. The principal indices are listed lowest first, and the birefringence is their spread.", "Tensors have x along a and y in the plane of a and b, and a Born tensor is that of the atom at its site's listed position, with a row for each direction of the field. An element's sites are numbered in the structure's order.", "The structure's stability wasn't tested in HSE06.", "The values leave out spin–orbit coupling."], "caution": "Some of these results are doubtful; see the notes after them.", "structure": {"cell": {"a": 3.267, "c": 25.942}, "sites": [["W", "1a", 0, 0, 0], ["W", "1b", 0, 0, 0.5], ["Mo", "2h", "1/3", "2/3", 0.2458], ["Se", "2g", 0, 0, 0.1814], ["Se", "2g", 0, 0, 0.3102], ["Se", "2h", "1/3", "2/3", 0.4353], ["S", "2h", "1/3", "2/3", 0.059]], "relaxed_in": "r²SCAN+rVV10", "starting_structure": "a calculated one from the Alexandria database"}, "values": {"electronic_permittivity": 11.7, "refractive_index": 3.42, "principal_refractive_indices": [2.448, 3.813, 3.813], "birefringence": 1.364, "reflectance_below_the_gap": 0.3, "electronic_polarisability_Å3_per_formula_unit": 22.3, "electronic_permittivity_tensor": [[14.5, 0, 0], [0, 14.5, 0], [0, 0, 5.99]], "born_charges_e": [{"site": "W1", "mean": -0.46, "tensor": [[-0.46, 0, 0], [0, -0.46, 0], [0, 0, -0.44]]}, {"site": "W2", "mean": -1.02, "tensor": [[-1.25, 0, 0], [0, -1.25, 0], [0, 0, -0.58]]}, {"site": "Mo", "mean": -1.44, "tensor": [[-1.82, 0, 0], [0, -1.82, 0], [0, 0, -0.66]]}, {"site": "Se1", "mean": 0.71, "tensor": [[0.91, 0, 0], [0, 0.91, 0], [0, 0, 0.32]]}, {"site": "Se2", "mean": 0.72, "tensor": [[0.91, 0, 0], [0, 0.91, 0], [0, 0, 0.35]]}, {"site": "Se3", "mean": 0.51, "tensor": [[0.62, 0, 0], [0, 0.62, 0], [0, 0, 0.27]]}, {"site": "S", "mean": 0.23}]}, "ground_state": {"method": "r²SCAN+rVV10", "program": "dft", "energy_above_hull_meV_per_atom": 11, "magnetic_order": "none"}, "notes_on_the_results": {"notes": ["Those differ slightly, which adds to the error of any difference between the runs, and can by itself fail a check.", "The field's k-mesh was a little too coarse. So HSE06's response is corrected by two thirds of the change that r²SCAN shows from that mesh to a converged one, since HSE06's electronic permittivity changed by about that share in our tests. Uncorrected, the mean electronic permittivity is 11.57.", "Where the gap without exact exchange is narrow or closed, as it is here, HSE06's electronic permittivity can be far off.", "The remaining notes are on the crystal's structure and ground state.", "The crystal's relaxation began in space group P3m1 with 12 atoms in the primitive cell, and ended within 0.03 Å of the higher symmetry of space group P-6m2.", "At its size, the gap in r²SCAN+rVV10 is typically 20 to 40% too narrow, by our tests, and can be under half the real one."]}, "run_times": {"this_property": ["HSE06 single point (12 atoms, 49 k-points): 46 s on 16 vCPUs (Intel Xeon).", "HSE06 DFPT permittivity and Born charges with their ground state (12 atoms, 49 k-points): 7.2 min on 32 vCPUs (Intel Xeon).", "r²SCAN DFPT permittivity and Born charges with their ground state (12 atoms, 49 k-points): 4.1 min on 4 vCPUs (Intel Xeon).", "r²SCAN DFPT permittivity and Born charges with their ground state (12 atoms, 200 k-points, 392-point k-mesh for the density and further k-points of its own for the field's response): 47 s on 16 vCPUs (AMD EPYC).", "Together these used 4.5 vCPU-hours."]}}